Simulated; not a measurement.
{"formula": "V2O5", "space_group": "Pmmn", "property": "the gap, split-off energies, and Rashba and valley splittings of an insulator", "method": {"name": "a study of the band edges with spin–orbit coupling, starting from the crystal as relaxed in r²SCAN+rVV10", "program": "dft", "settings": {"functional": "r2SCAN"}, "run_in": "r²SCAN with spin–orbit coupling", "as_run": ["The DFT code calculated the crystal again in r²SCAN with spin–orbit coupling, self-consistently and with no atom moved."], "in_general": "The DFT code finds the band edges self-consistently with spin–orbit coupling, on the ground state's structure. A Rashba or other linear coefficient is half the slope at which the spins' branches part, from where time reversal joins them. In r²SCAN, split-off energies lie typically 5% under the measurements in Carrier and Wei (arXiv:cond-mat/0403409). One giant Rashba splitting matches Sakano's photoemission (arXiv:1205.3005). The gaps are too narrow. The DFT code gives the levels and spins. Our own scripts take their differences and slopes, and take the crystal field out of a split-off energy by Hopfield's model."}, "notes": ["The DFT code calculated the crystal again in r²SCAN with spin–orbit coupling, self-consistently and with no atom moved.", "The crystal has an inversion, which with time reversal keeps every level twofold, so no band's spins are split."], "values": {"band_gap_with_spin–orbit_coupling_in_r²SCAN_in_eV": 2.05, "split-off_energy_of_the_valence_edge_in_r²SCAN_in_eV": null, "spin_splitting_at_the_valence_edge_in_r²SCAN_in_meV": 0, "linear_coefficient_of_the_valence_edge's_spin_splitting_in_r²SCAN_in_eV_Å": 0, "share_of_Rashba's_pattern_in_the_valence_edge's_spins_in_r²SCAN_in_%": 0, "share_of_the_valence_edge's_spins_on_one_axis_in_r²SCAN_in_%": null, "overall_share_of_the_valence_edge's_spins_on_one_axis_in_r²SCAN_in_%": null, "split-off_energy_of_the_conduction_edge_in_r²SCAN_in_eV": null, "spin_splitting_at_the_conduction_edge_in_r²SCAN_in_meV": 0, "linear_coefficient_of_the_conduction_edge's_spin_splitting_in_r²SCAN_in_eV_Å": 0, "share_of_Rashba's_pattern_in_the_conduction_edge's_spins_in_r²SCAN_in_%": 0, "share_of_the_conduction_edge's_spins_on_one_axis_in_r²SCAN_in_%": null, "overall_share_of_the_conduction_edge's_spins_on_one_axis_in_r²SCAN_in_%": null, "valley_splitting_of_the_valence_edge_in_r²SCAN_in_meV": 0}, "structure": {"origin_choice": 2, "cell": {"a": 3.535, "b": 11.564, "c": 4.222}, "sites": [["V", "4e", 0.25, 0.1018, 0.1118], ["O", "2a", 0.25, 0.25, 1.0064], ["O", "4e", 0.25, 0.1032, 0.4852], ["O", "4e", 0.25, 0.5687, 0.9962]], "relaxed_in": "r²SCAN+rVV10", "starting_structure": "a measured one from the Crystallography Open Database"}, "notes_on_the_results": {"notes": ["Band gap with the coupling: 2.05 eV, indirect, from a point near k = (0.47, 0, 0.5) to Γ, against 2.05 eV without it. Here k is in the reciprocal axes of the conventional cell.", "Without the coupling, neither edge is a threefold level that lies clear of the other bands, so no split-off energy is given."]}, "run_times": {"this_calculation": ["r²SCAN single point, 2 runs (14 atoms): 7 s (48 k-points) and 10 s (224 k-points) on 4 vCPUs.", "r²SCAN single point with band energies (14 atoms, 48 k-points, bands at 97 k-points): 6 s on 16 vCPUs (AMD EPYC).", "r²SCAN single point with band energies, 2 runs (14 atoms, 48 k-points): 6 s (bands at 8 k-points) and 9 s (bands at 31 k-points) on 4 vCPUs (Intel Xeon).", "r²SCAN+SOC single point with band energies (14 atoms, 48 k-points, with a search for the band edges over many further k-points): 6 s on 16 vCPUs (AMD EPYC).", "Together these used 5.3 vCPU-minutes."]}}